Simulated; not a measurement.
{"formula": "Cs2SrCaI6", "space_group": "Fm-3m", "property": "Bader charges", "method": {"name": "r²SCAN+rVV10, with Bader's analysis of the density", "program": "our DFT code", "known_error": "In our tests on over 100 crystals, our DFT code's and VASP's mean charges of an element differed by 0.01 e in the median, and by about 0.3 e at most, in perchlorates, where our DFT code's match a calculation with all the electrons."}, "notes": ["A Bader charge is not an oxidation state: in a salt it's usually smaller, and in an alloy it also counts how the atoms share the space.", "Our own script averages the atoms' charges, and gives any maximum of the density on a bond between two like atoms of a non-metal or metalloid to those atoms.", "The values leave out spin–orbit coupling.", "The remaining notes are on the crystal's structure and ground state.", "The gap of a halide in r²SCAN+rVV10 is typically 25 to 35% too narrow, by our tests.", "With spin–orbit coupling a gap in r²SCAN+rVV10 is usually too narrow, so it needn't be nearer the real one than the gap without."], "structure": {"cell": {"a": 12.461}, "sites": [["Cs", "8c", 0.25, 0.25, 0.25], ["Sr", "4a", 0, 0, 0], ["Ca", "4b", 0.5, 0.5, 0.5], ["I", "24e", 0.2549, 0, 0]], "relaxed_in": "r²SCAN+rVV10", "starting_structure": "a calculated one from the Alexandria database"}, "values": {"mean_charges_e": {"Cs": 0.88, "Sr": 1.52, "Ca": 1.51, "I": -0.8}, "mean_basin_volumes_Å3": {"Cs": 47.0, "Sr": 19.3, "Ca": 14.0, "I": 58.2}}, "ground_state": {"method": "r²SCAN+rVV10", "program": "our DFT code", "energy_above_hull_meV_per_atom": 43, "magnetic_order": "none"}, "run_times": {"this_property": ["Our DFT code, r²SCAN+rVV10 single point with Bader charges (10 atoms, 5×5×5 k-mesh): 28 s on 4 vCPUs (Intel Xeon)."]}}